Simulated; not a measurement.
{"formula": "TlLaTeSe", "space_group": "R3m", "property": "effective masses", "method": {"name": "r²SCAN+rVV10 without spin–orbit coupling or phonons, as the bare bands' conductivity masses, averaged over each edge's carriers at 300 K", "program": "The DFT code and BoltzTraP2 26.3.1", "known_error": "In our tests against HSE06 with spin–orbit coupling, r²SCAN's mean masses were 8% off for the electrons of 12 semiconductors and 13% off for the holes of nine, which were mostly too light."}, "notes": ["A carrier's mass is the harmonic mean over directions.", "The distance to the next band is the least at one k-point, among the states within 0.1 eV of the edge.", "Spin–orbit coupling on its heavy atoms can change the masses markedly.", "Coordinates of k are in the reciprocal axes of the conventional cell.", "The remaining notes are on the crystal's structure and ground state.", "The gap in r²SCAN+rVV10 is typically 20 to 30% too narrow, by our tests."], "structure": {"cell": {"a": 4.511, "c": 23.439}, "sites": [["Tl", "3a", 0, 0, 0], ["La", "3a", 0, 0, 0.4922], ["Te", "3a", 0, 0, 0.2411], ["Se", "3a", 0, 0, 0.7615]], "relaxed_in": "r²SCAN+rVV10", "starting_structure": "a calculated one from the Open Quantum Materials Database"}, "values": {"electron_mass_mₑ": 1.1, "electron_masses_by_direction_mₑ": {"in the ab plane": 0.96, "along c": 1.6}, "electron_density_of_states_mass_mₑ": 2.9, "effective_density_of_conduction_states_at_300_K_per_cm3": 1.2e+20, "conduction_bottom_at": "zone-boundary point k = (0, 0.5, 1)", "distance_to_the_next_conduction_band_eV": 0.39, "hole_mass_mₑ": 0.33, "hole_masses_by_direction_mₑ": {"in the ab plane": 0.4, "along c": 0.25}, "hole_density_of_states_mass_mₑ": 0.33, "effective_density_of_valence_states_at_300_K_per_cm3": 4.7e+18, "valence_top_at": "zone-boundary point k = (0, 0, 1.5)", "distance_to_the_next_valence_band_eV": 0.73}, "ground_state": {"method": "r²SCAN+rVV10", "program": "dft", "energy_above_hull_meV_per_atom": 32, "magnetic_order": "none"}, "run_times": {"this_property": ["r²SCAN+rVV10 single point with band energies, 4 runs (4 atoms, 64 k-points): from 7 s (bands at 50 k-points) to 21 s (bands at 261 k-points) on 4 vCPUs, summing to 58 s.", "r²SCAN+rVV10 single point with band energies, 2 runs (4 atoms, 64 k-points, bands at 320 k-points): 7 to 9 s each on 16 vCPUs (Intel Xeon).", "BoltzTraP2, band interpolation and Boltzmann transport (4 atoms, 3 bands, 580 irreducible k-points): 19 s on 4 vCPUs (AMD EPYC).", "Together these used 9.4 vCPU-minutes."]}}